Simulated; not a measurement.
{"formula": "NiScON", "space_group": "P4/mmm", "property": "relaxed structure and formation energy", "method": {"name": "r²SCAN", "program": "dft", "known_error": "On compounds other than oxides and halides in our tests, it missed measured formation enthalpies by 0.06 eV per atom and volumes by 1.6% on average. Its competing phases and elements may have used one too. Put on one zero, their energies agreed within 0.13 meV per atom in nine of ten, but about one magnetic run in fifty ended in another state."}, "notes": ["A learned potential took the relaxation's first steps, and DFT finished it. No distortion of lower symmetry was looked for, except any that an order of spins or orbitals brings, so the crystal may be unstable against one.", "The hull is built from a list of measured and predicted phases of these elements, in the same method. Most of those were relaxed by a learned potential and then loosely by DFT, which in a few left the potential's cell as it was.", "In our tests the cohesive energies of 22 transition metals missed by 0.4 eV per atom on average, and a compound carries its elements' errors in proportion.", "Our list of phases has no other structure of this formula, so none was compared.", "Its gap is called direct or indirect in the zone of the magnetic cell, which is twice as large as the crystal's primitive cell and folds its bands.", "r²SCAN can choose the wrong magnetic order, or give one to a crystal that really has none."], "caution": "Some of these results are doubtful; see the notes after them.", "values": {"formation_energy_eV_per_atom": -1.722, "energy_above_hull_meV_per_atom": 252, "cohesive_energy_eV_per_atom": 5.8, "band_gap_eV": 0.67, "gap_is_direct": true, "least_direct_gap_eV": 0.67, "density_g_per_cm3": 5.43, "volume_Å3_per_atom": 10.21, "magnetic_order": "antiferromagnetic", "kind_of_order_is_decided_in_this_method": true, "net_moment_μB_per_formula_unit": 0.0, "dimensions_of_bonding": 3, "is_polar": false, "nearest_neighbours_Å": {"Ni–N": 2.12, "Sc–O": 2.12}, "neighbours": {"Ni": "2 N at 2.12 Å and 4 O at 2.19 Å [NiN₂O₄ octahedron]", "Sc": "2 O at 2.12 Å and 4 N at 2.19 Å [ScO₂N₄ octahedron]", "O": "2 Sc at 2.12 Å and 4 Ni at 2.19 Å", "N": "2 Ni at 2.12 Å and 4 Sc at 2.19 Å"}, "shortest_distances_of_other_pairs_Å": {"Ni–Sc": 3.05, "Ni–Ni": 3.1, "Sc–Sc": 3.1}, "lowest_mixture_of_other_formulas": [{"formula": "Sc2O3", "space_group": "Ia-3", "share_of_atoms": 0.417, "formation_energy_eV_per_atom": -3.857, "structure_is_from": "the Materials Project"}, {"formula": "Ni", "share_of_atoms": 0.25}, {"formula": "N2", "space_group": "Pa-3", "share_of_atoms": 0.167, "formation_energy_eV_per_atom": -0.016, "structure_is_from": "the Materials Project"}, {"formula": "ScN", "space_group": "Fm-3m", "share_of_atoms": 0.167, "formation_energy_eV_per_atom": -2.18, "structure_is_from": "the Materials Project"}], "energy_above_that_mixture_meV_per_atom": 252}, "structure": {"cell": {"a": 3.103, "c": 4.241}, "sites": [["Ni", "1a", 0, 0, 0], ["Sc", "1d", 0.5, 0.5, 0.5], ["O", "1c", 0.5, 0.5, 0], ["N", "1b", 0, 0, 0.5]], "relaxed_in": "r²SCAN", "before_relaxation": {"source": "a calculated one from the Open Quantum Materials Database", "space_group": "P4/mmm", "cell": {"a": 3.093, "c": 4.272}, "sites": [["Ni", "1a", 0, 0, 0], ["Sc", "1d", 0.5, 0.5, 0.5], ["O", "1c", 0.5, 0.5, 0], ["N", "1b", 0, 0, 0.5]]}}, "notes_on_the_results": {"notes": ["Through its 4 O and 2 N, Ni shares edges with 4 Ni and 8 Sc, and corners with 6 Ni (Ni–N/O–Ni 180°). Through its 2 O and 4 N, Sc shares edges with 8 Ni and 4 Sc, and corners with 6 Sc (Sc–O/N–Sc 180°).", "The formation energy is relative to ferromagnetic fcc Ni, hcp Sc (ferromagnetic in r²SCAN, unlike the real metal; the moments lower that metal by about 40 meV per Sc atom), O₂ molecules and N₂ molecules.", "Without a U, the gap in r²SCAN of a compound with moments on an open d shell can be several times too narrow."]}, "run_times": {"relaxation_and_ground_state": ["The learned potential PET-OMat, first guess at the structure, which DFT may not use (4 atoms): 7 s on 4 vCPUs (AMD EPYC).", "r²SCAN single point, 10 runs: from 4 s (4 atoms, 768 k-points, light settings) to 14 s (8 atoms, 432 k-points, spin-polarised) on 4 vCPUs (AMD EPYC), summing to 82 s.", "r²SCAN relaxation (4 atoms, 864 k-points, spin-polarised, 4 steps): 12 s on 4 vCPUs (AMD EPYC).", "r²SCAN relaxation, 2 runs (spin-polarised): 9 s (8 atoms, 240 k-points, 6 steps) and 11 s (4 atoms, 4,950 k-points, 4 steps) on 16 vCPUs (AMD EPYC).", "r²SCAN single point with band energies (8 atoms, 432 k-points, bands at 247 k-points, spin-polarised): 8 s on 16 vCPUs (AMD EPYC).", "r²SCAN single point with band energies (8 atoms, 432 k-points, bands at 4 k-points, spin-polarised): 19 s on 4 vCPUs (AMD EPYC).", "Together these used 15 vCPU-minutes."]}}